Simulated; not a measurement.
{"material": "amorphous SiO₂/largely crystalline HfO₂ with an oxide layer of 75% Mo and 25% Te", "family": "dipole layers between amorphous silica and largely crystalline hafnia", "design": {"dopant": "Te", "codopant": "Mo", "share": 75}, "added_cations_1e14_per_cm2": {"Mo": 5.44, "Te": 1.81}, "method": "Learned potentials made this structure. NEP89 quenched the two films, and PET-MAD relaxed them, and then, with every mass set to 25 u, melted the middle of the stack at 5000 K, held it at 3200 K for 4.5 ps, cooled it to 1400 K in 9 ps and then to 100 K, and relaxed it. r²SCAN at 500 eV (PAW, Γ point, dipole correction) then relaxed it for up to 12 steps, towards 0.12 eV/Å. Atoms tagged 0 stayed where the potentials put them, and those tagged 2 moved as one body. The undoped stacks' and crystalline oxides' values were calculated beforehand in the DFT code, with the same PAW files. A threshold shift is the vacuum step of a blank, which is the same stack with a layer of HfO₂, less this stack's.", "check_against_measurements": "This method missed its check: for six elements, differences between mean shifts were 0.32 V off, where 0.25 was allowed and predicting no change gives 0.44. That supports a large change's direction, and not its size. The other quantities are unchecked. No measured shift was compared for Mo. No measured shift was compared for Te.", "limits": "There is no silicon channel, gate metal or fixed charge, and the layer was put at the interface by hand. The potentials have no explicit long-range electrostatics. PET-MAD's energies favour large dipoles more than r²SCAN's do, so it probably exaggerates differences between layers. The slab's free faces can set its gap. The melt's height is fixed by an assumed volume for each oxide, which the added thickness mostly repeats.", "note": "This is one small glass. Its step scatters from glass to glass by 0.6 to 1.2 V, depending on the layer, so only the mean of many is a prediction. A state's shares are as the DFT code divides it among the atoms, and another division would give other shares.", "zero_of_the_shifts": "The blank only adds HfO₂ to HfO₂, which should shift nothing, yet its vacuum step lies 0.26 ± 0.05 V from that of the stack with no layer, for an unknown cause. So the zero of these shifts is unsure by about that much, and those from the blank were mostly more negative than the measured ones.", "threshold_shift_of_all_cells_V": {"mean": -0.479, "standard_error": 0.072, "cells": 123, "mean_from_the_stack_with_no_layer": -0.195}, "r2SCAN": {"vacuum_step_hafnia_less_silica_eV": -0.522, "slab_gap_eV": 1.777, "highest_filled_state_shares": {"O": 0.93, "Si": 0.0, "Hf": 0.06, "Te": 0.0, "Mo": 0.01}, "lowest_empty_state_shares": {"O": 0.37, "Si": 0.02, "Hf": 0.0, "Te": 0.0, "Mo": 0.6}, "threshold_shift_V": -0.893, "largest_force_left_eV_per_angstrom": 1.014, "dopants": {"Mo": {"effective_coordination_number": 4.11, "oxygen_bond_angstrom": 1.806, "share_of_its_oxygens_on_Si": 0.28, "share_of_its_oxygens_on_Hf": 0.32}, "Te": {"effective_coordination_number": 3.0, "oxygen_bond_angstrom": 1.883, "share_of_its_oxygens_on_Si": 0.67, "share_of_its_oxygens_on_Hf": 0.33}}, "Si_O_Si_bridges": 42, "oxygens_on_one_Si": 12, "O_O_bonds": 0}, "structure_from_the_learned_potentials": {"cell_angstrom": [10.5, 10.5, 31.0], "elements": "O O O O O Si Si O Si Si Si O Si Si O O O Si O Si Si O O Si Si Si O O O O O Si O O O O O O O O Si O O O Si O O O O O O O O Si O O O Si Si O Si Si Si O Si O Si O O O O O Hf O O O Hf O Hf O O O O O O O Hf O O O Hf Hf O O O O Hf O O O O O O Hf Hf O Hf O Hf O O Hf O O Hf Hf O O Hf O Hf O Hf O Hf O Hf O O Hf O Hf O O Hf O O O O O O O Hf Hf O O O O O O O O O O Te O O Mo O O O Mo Mo Te O Mo O O Mo O O Mo O O", "tags": "101011000000111100101101001100010011001110100001010111001011010010110110211222221212112212212221212111111112222111222112211211122212121221211211111111111111111111111111111111", "positions_angstrom": [[8.587, 7.553, 11.189], [6.463, 9.793, 5.471], [4.287, 3.881, 11.926], [7.145, 3.904, 5.852], [2.655, 5.702, 13.121], [9.381, 0.913, 9.237], [5.062, 9.721, 6.309], [4.737, 3.018, 6.395], [2.286, 0.317, 6.388], [1.471, 7.931, 7.657], [6.609, 5.971, 8.744], [3.157, 4.156, 8.125], [9.597, 4.352, 13.688], [9.325, 6.142, 11.494], [1.307, 8.264, 9.273], [0.366, 6.526, 11.815], [5.326, 6.929, 8.369], [5.747, 4.28, 6.586], [1.556, 10.028, 14.278], [3.699, 2.698, 7.584], [6.989, 7.7, 10.921], [2.141, 5.054, 10.677], [3.79, 0.089, 5.752], [1.443, 5.354, 12.114], [8.681, 3.822, 6.419], [6.807, 9.943, 8.738], [6.592, 8.94, 9.973], [10.209, 0.761, 12.765], [4.597, 8.189, 6.199], [6.177, 4.528, 8.137], [0.676, 4.201, 8.763], [3.443, 1.424, 9.993], [8.748, 3.639, 8.039], [8.982, 10.395, 5.532], [7.143, 8.264, 14.601], [6.661, 6.208, 10.335], [1.889, 9.407, 7.1], [8.011, 6.479, 8.023], [9.632, 2.351, 10.003], [7.746, 0.677, 9.304], [2.135, 4.043, 9.421], [4.516, 2.015, 8.803], [8.107, 6.803, 16.758], [9.978, 0.842, 7.748], [9.97, 1.032, 6.132], [5.452, 10.163, 7.848], [8.366, 7.775, 5.709], [0.522, 4.208, 12.88], [2.732, 6.909, 7.405], [10.272, 10.316, 10.001], [0.962, 0.732, 5.524], [6.153, 7.996, 12.242], [2.554, 0.036, 9.859], [1.234, 9.6, 10.221], [9.45, 2.54, 5.772], [2.49, 1.681, 7.262], [5.199, 5.96, 13.481], [7.912, 9.303, 6.05], [0.427, 9.825, 13.165], [8.452, 9.717, 16.218], [9.066, 6.73, 6.763], [4.042, 4.858, 13.21], [4.341, 6.862, 7.06], [4.889, 5.607, 6.155], [8.361, 9.387, 14.657], [9.337, 5.275, 6.082], [9.705, 3.832, 9.306], [9.713, 8.925, 13.861], [0.046, 7.358, 7.094], [1.144, 9.249, 11.814], [9.239, 5.01, 10.31], [7.828, 9.237, 7.683], [9.63, 9.394, 23.989], [9.39, 4.066, 19.805], [4.12, 5.853, 21.9], [0.243, 0.645, 23.71], [6.962, 7.644, 25.08], [5.81, 2.394, 25.52], [4.371, 2.392, 24.0], [3.002, 9.386, 25.462], [8.867, 2.892, 13.8], [0.558, 5.895, 25.525], [1.39, 2.381, 15.401], [5.811, 5.898, 25.52], [7.376, 7.627, 19.545], [9.426, 2.487, 21.884], [6.962, 4.145, 25.085], [3.001, 5.889, 25.473], [1.814, 0.121, 19.469], [0.244, 4.143, 23.713], [9.627, 2.395, 23.992], [2.714, 7.733, 21.392], [2.965, 0.643, 23.514], [5.491, 4.142, 23.704], [3.002, 2.385, 25.478], [4.298, 7.616, 19.918], [9.629, 5.895, 23.988], [4.152, 2.411, 21.845], [0.558, 2.392, 25.529], [8.39, 2.126, 16.867], [6.968, 2.034, 21.201], [0.852, 0.033, 16.918], [7.157, 10.24, 18.598], [5.406, 2.529, 20.11], [1.297, 5.786, 19.093], [4.254, 9.331, 21.787], [0.056, 2.507, 20.166], [5.492, 7.641, 23.694], [4.373, 5.891, 23.999], [2.968, 7.63, 23.514], [8.249, 2.398, 25.457], [8.207, 7.65, 21.435], [5.493, 6.038, 18.141], [1.745, 5.856, 21.118], [1.71, 7.64, 25.099], [1.709, 4.14, 25.105], [8.218, 4.144, 23.5], [4.162, 4.188, 19.951], [5.418, 5.82, 20.311], [8.218, 0.649, 23.5], [6.959, 0.645, 25.083], [9.354, 5.973, 21.798], [2.859, 0.497, 21.397], [8.249, 9.395, 25.45], [2.744, 4.035, 21.361], [6.159, 0.777, 15.841], [8.335, 0.541, 21.354], [2.966, 4.132, 23.521], [0.559, 9.392, 25.527], [4.375, 9.391, 23.991], [9.516, 0.892, 19.798], [1.711, 0.64, 25.101], [3.413, 0.905, 16.603], [0.246, 7.645, 23.705], [8.15, 4.276, 21.344], [5.811, 9.394, 25.513], [8.25, 5.898, 25.452], [9.38, 9.292, 21.881], [8.22, 7.642, 23.498], [1.639, 2.206, 21.444], [6.656, 4.23, 19.99], [5.489, 0.644, 23.698], [8.136, 8.528, 17.881], [5.47, 9.373, 19.959], [1.57, 3.844, 19.523], [4.314, 8.886, 13.861], [4.718, 7.14, 15.759], [5.902, 2.228, 18.172], [6.849, 6.077, 21.673], [5.29, 8.714, 17.894], [2.288, 2.566, 10.062], [8.699, 5.399, 12.807], [9.667, 4.944, 15.198], [4.294, 1.333, 11.359], [8.827, 5.081, 16.937], [4.142, 3.661, 14.303], [7.772, 0.15, 13.794], [5.496, 7.726, 13.972], [4.482, 0.612, 19.946], [1.501, 7.836, 19.606], [10.402, 5.719, 17.676], [4.556, 2.24, 13.019], [4.356, 7.211, 17.508], [8.416, 1.469, 12.628], [6.277, 2.082, 13.197], [1.277, 9.372, 18.344], [1.751, 9.411, 21.753], [2.643, 8.677, 17.476], [7.015, 1.157, 17.247], [3.601, 1.172, 13.984], [6.942, 9.508, 21.276], [2.034, 0.83, 15.627], [2.865, 6.166, 17.937], [10.002, 8.723, 18.356]]}, "structure_after_r2SCAN": {"cell_angstrom": [10.5, 10.5, 31.0], "elements": "O O O O O Si Si O Si Si Si O Si Si O O O Si O Si Si O O Si Si Si O O O O O Si O O O O O O O O Si O O O Si O O O O O O O O Si O O O Si Si O Si Si Si O Si O Si O O O O O Hf O O O Hf O Hf O O O O O O O Hf O O O Hf Hf O O O O Hf O O O O O O Hf Hf O Hf O Hf O O Hf O O Hf Hf O O Hf O Hf O Hf O Hf O Hf O O Hf O Hf O O Hf O O O O O O O Hf Hf O O O O O O O O O O Te O O Mo O O O Mo Mo Te O Mo O O Mo O O Mo O O", "tags": "101011000000111100101101001100010011001110100001010111001011010010110110211222221212112212212221212111111112222111222112211211122212121221211211111111111111111111111111111111", "positions_angstrom": [[8.674, 7.456, 11.25], [6.463, 9.793, 5.471], [4.598, 3.857, 11.891], [7.145, 3.904, 5.852], [2.918, 5.688, 13.003], [9.406, 0.895, 9.251], [5.062, 9.721, 6.309], [4.737, 3.018, 6.395], [2.286, 0.317, 6.388], [1.471, 7.931, 7.657], [6.609, 5.971, 8.744], [3.157, 4.156, 8.125], [10.091, 4.233, 13.627], [9.499, 6.098, 11.562], [1.325, 8.282, 9.255], [0.562, 6.509, 11.749], [5.326, 6.929, 8.369], [5.747, 4.28, 6.586], [2.052, 9.881, 14.298], [3.699, 2.698, 7.584], [7.078, 7.676, 10.959], [2.364, 5.171, 10.524], [3.79, 0.089, 5.752], [1.706, 5.382, 11.987], [8.681, 3.822, 6.419], [6.807, 9.943, 8.738], [6.689, 8.915, 9.982], [10.727, 0.74, 12.907], [4.597, 8.189, 6.199], [6.177, 4.528, 8.137], [0.676, 4.201, 8.763], [3.477, 1.458, 10.01], [8.748, 3.639, 8.039], [8.982, 10.395, 5.532], [7.748, 8.011, 14.534], [6.686, 6.213, 10.329], [1.889, 9.407, 7.1], [8.011, 6.479, 8.023], [9.662, 2.338, 9.995], [7.77, 0.669, 9.292], [2.153, 4.058, 9.397], [4.516, 2.015, 8.803], [9.52, 6.386, 16.938], [9.978, 0.842, 7.748], [9.97, 1.032, 6.132], [5.452, 10.163, 7.848], [8.366, 7.775, 5.709], [0.86, 4.097, 12.594], [2.732, 6.909, 7.405], [10.335, 10.333, 10.051], [0.962, 0.732, 5.524], [6.326, 7.986, 12.325], [2.597, 0.09, 9.749], [1.331, 9.629, 10.18], [9.45, 2.54, 5.772], [2.49, 1.681, 7.262], [5.446, 5.911, 13.523], [7.912, 9.303, 6.05], [0.926, 9.753, 13.184], [9.337, 9.298, 16.158], [9.066, 6.73, 6.763], [4.302, 4.828, 13.162], [4.341, 6.862, 7.06], [4.889, 5.607, 6.155], [8.937, 9.117, 14.609], [9.337, 5.275, 6.082], [9.707, 3.826, 9.321], [10.231, 8.748, 13.701], [0.046, 7.358, 7.094], [1.492, 9.258, 11.745], [9.284, 4.976, 10.373], [7.828, 9.237, 7.683], [11.592, 9.216, 23.932], [11.454, 3.956, 19.795], [6.033, 5.689, 21.852], [2.205, 0.466, 23.653], [8.924, 7.465, 25.023], [7.772, 2.216, 25.462], [6.333, 2.214, 23.943], [4.964, 9.207, 25.405], [9.276, 2.824, 13.767], [2.52, 5.716, 25.468], [2.06, 2.031, 15.913], [7.773, 5.719, 25.462], [8.677, 7.388, 19.632], [11.383, 2.299, 21.817], [8.925, 3.966, 25.028], [4.963, 5.71, 25.416], [3.285, 0.034, 19.548], [2.206, 3.964, 23.656], [11.59, 2.216, 23.935], [4.472, 7.486, 21.433], [4.927, 0.464, 23.457], [7.453, 3.964, 23.647], [4.964, 2.206, 25.421], [5.867, 7.398, 19.906], [11.591, 5.716, 23.931], [6.062, 2.222, 21.821], [2.521, 2.213, 25.472], [9.684, 1.518, 16.285], [8.893, 2.002, 21.251], [1.895, -0.552, 17.11], [8.698, 9.998, 18.616], [7.305, 2.365, 20.116], [2.488, 5.464, 19.45], [6.132, 9.125, 21.767], [2.015, 2.206, 20.148], [7.454, 7.462, 23.637], [6.336, 5.712, 23.942], [4.93, 7.452, 23.457], [10.212, 2.22, 25.4], [10.056, 7.52, 21.37], [6.915, 5.764, 18.117], [3.544, 5.625, 21.265], [3.673, 7.461, 25.042], [3.671, 3.961, 25.048], [10.18, 3.966, 23.443], [6.102, 3.991, 19.95], [7.336, 5.686, 20.271], [10.18, 0.47, 23.443], [8.921, 0.466, 25.026], [11.294, 5.871, 21.579], [4.722, 0.319, 21.372], [10.212, 9.216, 25.393], [4.674, 3.871, 21.323], [7.094, 0.412, 16.106], [10.149, 0.372, 21.312], [4.928, 3.954, 23.464], [2.522, 9.214, 25.47], [6.337, 9.212, 23.934], [11.225, 0.775, 19.704], [3.673, 0.462, 25.044], [4.253, 0.57, 16.558], [2.208, 7.466, 23.648], [10.046, 4.102, 21.29], [7.773, 9.216, 25.456], [10.212, 5.72, 25.395], [11.245, 9.143, 21.826], [10.182, 7.464, 23.441], [3.555, 2.021, 21.451], [8.608, 4.115, 19.885], [7.451, 0.466, 23.641], [9.497, 8.189, 17.886], [7.185, 9.137, 19.949], [3.437, 3.69, 19.577], [4.84, 8.805, 14.316], [5.66, 6.889, 15.918], [7.726, 2.115, 18.194], [8.792, 5.845, 21.683], [6.782, 8.43, 17.925], [2.33, 2.613, 10.106], [9.084, 5.348, 12.959], [10.646, 4.726, 15.071], [4.342, 1.299, 11.355], [10.377, 4.733, 16.977], [4.346, 3.606, 14.237], [8.314, -0.026, 13.897], [5.958, 7.588, 14.158], [6.269, 0.448, 19.919], [2.814, 7.626, 19.837], [11.998, 5.431, 17.523], [4.841, 2.18, 12.982], [5.678, 6.942, 17.76], [8.907, 1.289, 12.72], [6.55, 1.936, 13.105], [2.636, 9.112, 18.65], [3.64, 9.23, 21.76], [4.024, 8.54, 17.783], [8.375, 0.787, 17.162], [4.003, 1.096, 14.05], [8.794, 9.352, 21.204], [2.778, 0.504, 15.756], [4.193, 6.026, 18.321], [11.23, 8.32, 18.713]]}, "run_times": ["melt and quench of 2 cells with the learned potential PET-MAD, 64 runs (174 atoms): 2,649 to 7,517 s each on 4 vCPUs (AMD EPYC, Intel Xeon).", "r²SCAN relaxation, 128 runs (174 atoms): 119 to 996 s each on 16 vCPUs (AMD EPYC, Intel Xeon).", "HSE06 single point, 4 runs (174 atoms): 611 to 1,104 s each on 16 vCPUs (AMD EPYC, Intel Xeon)."]}